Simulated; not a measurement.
{"formula": "Sc6AsP3", "space_group": "P2_1/m", "property": "electric field gradients and quadrupole couplings", "method": {"name": "r²SCAN", "program": "dft", "known_error": "In our tests on 74 crystals, 83 quadrupole couplings of various elements lay typically 10% from the measured ones, and within 25% four times in five, though small ones can be far off."}, "notes": ["The gradients are for atoms at rest. Vzz is the tensor's principal value of largest size. A coupling is the size of eQVzz/h, for the isotope's tabulated quadrupole moment Q (Stone, IAEA, INDC(NDS)-0833, 2021). A site's number counts its element's sites in the structure's order."], "caution": "Some of these results are doubtful; see the notes after them.", "values": {"sites": {"Sc1": {"Vzz_1e21_V_per_m2": 0.65, "asymmetry": 0.49, "isotope": "45Sc", "quadrupole_coupling_size_MHz": 3.45, "highest_NQR_line_MHz": 0.722}, "Sc2": {"Vzz_1e21_V_per_m2": 2.53, "asymmetry": 0.35, "isotope": "45Sc", "quadrupole_coupling_size_MHz": 13.5, "highest_NQR_line_MHz": 2.85}, "Sc3": {"Vzz_1e21_V_per_m2": 2.61, "asymmetry": 0.1, "isotope": "45Sc", "quadrupole_coupling_size_MHz": 13.9, "highest_NQR_line_MHz": 2.98}, "Sc4": {"Vzz_1e21_V_per_m2": -0.93, "asymmetry": 0.15, "isotope": "45Sc", "quadrupole_coupling_size_MHz": 4.95, "highest_NQR_line_MHz": 1.06}, "Sc5": {"Vzz_1e21_V_per_m2": 3.98, "asymmetry": 0.5, "isotope": "45Sc", "quadrupole_coupling_size_MHz": 21.1, "highest_NQR_line_MHz": 4.42}, "Sc6": {"Vzz_1e21_V_per_m2": -0.99, "asymmetry": 0.65, "isotope": "45Sc", "quadrupole_coupling_size_MHz": 5.26, "highest_NQR_line_MHz": 1.08}, "As": {"Vzz_1e21_V_per_m2": -4.85, "asymmetry": 0.96, "Vzz_axis": "along b", "isotope": "75As", "quadrupole_coupling_size_MHz": 36.5, "highest_NQR_line_MHz": 20.8}, "P1": {"Vzz_1e21_V_per_m2": 1.48, "asymmetry": 0.69}, "P2": {"Vzz_1e21_V_per_m2": 1.38, "asymmetry": 0.12}, "P3": {"Vzz_1e21_V_per_m2": 3.07, "asymmetry": 0.07}}}, "structure": {"cell": {"a": 10.475, "b": 3.829, "c": 10.683, "beta": 110.26}, "sites": [["Sc", "2e", 0.0525, 0.25, 0.4232], ["Sc", "2e", 0.1219, 0.25, 0.9813], ["Sc", "2e", 0.4019, 0.25, 0.5566], ["Sc", "2e", 0.5753, 0.25, 0.8996], ["Sc", "2e", 0.766, 0.25, 0.2303], ["Sc", "2e", 0.7876, 0.25, 0.7251], ["As", "2e", 0.4117, 0.25, 0.2946], ["P", "2e", 0.0173, 0.25, 0.175], ["P", "2e", 0.3414, 0.25, 0.9234], ["P", "2e", 0.7864, 0.25, 0.4795]], "relaxed_in": "r²SCAN", "starting_structure": "a calculated one from the Alexandria database"}, "ground_state": {"method": "r²SCAN", "program": "dft", "energy_above_hull_meV_per_atom": 84, "magnetic_order": "none"}, "notes_on_the_results": {"notes": ["By Löwdin's projections, As's p orbital along the axis of Vzz holds 1.41 electrons, and the two across it 1.38 each on average. These counts move charge from anions to cations, so they compare only between sites with like neighbours, and to about 0.03 electron. In our tests an imbalance of under 0.2 electron followed the gradient poorly.", "At Sc1, Sc2, Sc3, Sc4, Sc5, Sc6, P1, P2 and P3, a coarser mesh of k-points may change the gradient by up to a quarter, or by 0.04 × 10²¹ V/m² where it is small.", "Where the asymmetry is near 1, Vzz's sign and axis say little."]}, "run_times": {"this_property": ["r²SCAN single point with electric field gradients, 2 runs (20 atoms): 25 s (216 k-points) and 30 s (480 k-points) on 16 vCPUs.", "r²SCAN single point (20 atoms, 216 k-points): 43 s on 16 vCPUs (Intel Xeon).", "Together these used 26 vCPU-minutes."]}}